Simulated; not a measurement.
{"formula": "CaPt2", "space_group": "Fd-3m", "property": "optical response and colour of a metal", "method": {"name": "r²SCAN", "program": "dft", "known_error": "In our tests on 21 metals, its reflectance near 633 nm missed the measured one by 4 percentage points in the median, but by 19 to 28 in copper, TiN and AuAl₂, and in an earlier test by 38 in VN."}, "notes": ["The spectrum is that of independent particles, without local fields or spin–orbit coupling. The free electrons' damping isn't calculated, but taken as 0.1 eV. The transitions between bands are smeared by 0.1 eV, and their lifetimes, which would smooth peaks and dips, are left out.", "A reflectance is a flat surface's at normal incidence, and the colour is that of its mirror reflection in daylight. They and ε are means over polarisations. The film is free-standing and has that mean ε, and the sunlight is AM1.5G. The sphere is far smaller than the wavelength, and a value for a range is a mean over photon energy.", "The lowest plasmon is taken as the first energy at which ε₁ rises through zero with an ε₂ under 2, or under 5 if that zero is sharp."], "values": {"unscreened_plasma_energy_of_free_electrons_eV": 4.89, "lowest_plasmon_eV": null, "interband_onset_eV": null, "reflectance_percent": {"450 nm": 52, "550 nm": 59, "633 nm": 59, "650 nm": 61}, "permittivity_at_633_nm": {"ε1": -6.2, "ε2": 16}, "interband_ε2": {"0.5 eV": 61, "0.75 eV": 31, "1 eV": 24, "1.25 eV": 32, "1.5 eV": 29, "2 eV": 16, "3 eV": 11, "5 eV": 5.0}, "plasmonic_quality_−ε1/ε2_at_633_nm": 0.39, "colour_CIELAB": {"L*": 80, "a*": 0, "b*": 6, "C*": 6}, "sunlight_absorbed_by_an_opaque_piece_percent": 37, "daylight_through_a_10_nm_film_percent": 28, "absorption_of_a_small_sphere_in_water_um2_per_um3": {"400 to 700 nm": 19, "700 to 1350 nm": 4.9}, "mean_interband_ε2_from_800_to_2500_nm": 32}, "structure": {"origin_choice": 2, "cell": {"a": 7.652}, "sites": [["Ca", "8a", 0.125, 0.125, 0.125], ["Pt", "16d", 0.5, 0.5, 0.5]], "relaxed_in": "r²SCAN", "starting_structure": "a calculated one from the Materials Project"}, "ground_state": {"method": "r²SCAN", "program": "dft", "energy_above_hull_meV_per_atom": 0, "magnetic_order": "none"}, "notes_on_the_results": {"notes": ["The mean ε₁ first rises through zero at 1.18 eV, but with an ε₂ of 28 that is too damped to count as a plasmon. The mean ε has no plasmon up to 24 eV.", "Up to 8 eV, the mean ε₂ of the transitions between bands has a local peak of 38 at 1.4 eV. It is already over 1 at 0.3 eV, the lowest energy that is looked at, so no onset is given.", "The absorption of a small sphere of it in water has no strong, clear peak between 0.5 and 5 eV, but rises to 95 μm² per μm³ by 5 eV. The sphere's plasmon needs ε₁ near −3.5 and a small ε₂."]}, "run_times": {"this_property": ["r²SCAN single point with independent-particle optics (6 atoms, 8×8×8 k-mesh, 64 empty bands): 99 s on 4 vCPUs (AMD EPYC)."]}}